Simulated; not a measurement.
{"formula": "Sc3Ni3Zn", "space_group": "Cmcm", "property": "relaxed structure and formation energy", "method": {"name": "r²SCAN", "program": "dft", "known_error": "On alloys and other crystals with few anions or none in our tests, it missed measured formation enthalpies by 0.05 eV per atom and volumes by 1.5% on average. Its competing phases and elements may have used any of our builds. Put on one zero, their energies agreed within 0.13 meV per atom in nine of ten, but about one magnetic run in fifty ended in another state."}, "notes": ["A learned potential took the relaxation's first steps, and DFT finished it. No distortion of lower symmetry was looked for, except any that an order of spins or orbitals brings, so the crystal may be unstable against one.", "The hull is built from a list of measured and predicted phases of these elements, in the same method. Most of those were relaxed by a learned potential and then loosely by DFT, which in a few left the potential's cell as it was.", "In our tests the cohesive energies of 22 transition metals missed by 0.4 eV per atom on average, and a compound carries its elements' errors in proportion.", "The states at the Fermi level are averaged over about 0.1 eV.", "A label such as Sc1 counts that element's sites, in the structure's order.", "The formation energy is relative to hcp Sc (ferromagnetic in r²SCAN, unlike the real metal; the moments lower that metal by about 40 meV per Sc atom), ferromagnetic fcc Ni and hcp Zn.", "Our list of phases has no other structure of this formula, so none was compared."], "values": {"formation_energy_eV_per_atom": -0.462, "energy_above_hull_meV_per_atom": 23, "cohesive_energy_eV_per_atom": 4.39, "band_gap_eV": 0.0, "states_at_fermi_level_per_eV_per_atom": 0.56, "unenhanced_sommerfeld_coefficient_mJ_per_K2_per_mol_of_atoms": 1.33, "density_g_per_cm3": 5.6, "volume_Å3_per_atom": 15.95, "magnetic_order": "none", "dimensions_of_bonding": 3, "is_polar": false, "nearest_neighbours_Å": {"Ni–Ni": 2.33, "Ni–Zn": 2.45, "Sc–Ni": 2.58}, "neighbours": {"Sc1": "7 Ni (1 at 2.60, 2 at 2.82 and 4 at 2.86 Å), 2 Zn at 3.04 Å and 6 Sc (2 at 3.12 and 4 at 3.34 Å)", "Sc2": "6 Ni at 2.58 to 2.79 Å, 3 Zn (2 at 3.00 and 1 at 3.03 Å) and 6 Sc at 3.12 to 3.53 Å", "Ni1": "2 Ni at 2.33 Å (111° apart) and 7 Sc (1 at 2.60, 4 at 2.75 and 2 at 2.82 Å)", "Ni2": "2 Ni at 2.33 and 2.77 Å, 2 Zn at 2.45 Å and 6 Sc at 2.58 to 2.86 Å", "Zn": "4 Ni at 2.45 Å and 8 Sc (4 at 3.00, 2 at 3.03 and 2 at 3.04 Å) [distorted icosahedron]"}, "lowest_mixture_of_other_formulas": [{"formula": "Sc2Ni2Zn", "space_group": "Immm", "share_of_atoms": 0.714, "formation_energy_eV_per_atom": -0.493, "structure_is_from": "OQMD"}, {"formula": "ScNi", "space_group": "Pm-3m", "share_of_atoms": 0.286, "formation_energy_eV_per_atom": -0.466, "structure_is_from": "the Materials Project"}], "energy_above_that_mixture_meV_per_atom": 23}, "structure": {"cell": {"a": 4.033, "b": 9.132, "c": 12.127}, "sites": [["Sc", "4c", 0, 0.0191, 0.25], ["Sc", "8f", 0, 0.301, 0.1047], ["Ni", "4c", 0, 0.7347, 0.25], ["Ni", "8f", 0, 0.4102, 0.592], ["Zn", "4a", 0, 0, 0]], "relaxed_in": "r²SCAN", "before_relaxation": {"source": "a calculated one from the Alexandria database", "space_group": "Cmcm", "cell": {"a": 4.072, "b": 9.23, "c": 12.166}, "sites": [["Sc", "4c", 0, 0.0206, 0.25], ["Sc", "8f", 0, 0.3011, 0.1051], ["Ni", "4c", 0, 0.7386, 0.25], ["Ni", "8f", 0, 0.4098, 0.5923], ["Zn", "4a", 0, 0, 0]]}}, "notes_on_the_results": {"notes": ["The relaxed crystal is itself among the listed phases, one from Alexandria.", "No lower state came from starting with parallel or opposed spins."]}, "run_times": {"relaxation_and_ground_state": ["The learned potential PET-OMat, first guess at the structure, which DFT may not use (14 atoms): 7 s on 4 vCPUs (Intel Xeon).", "r²SCAN single point, 2 runs (14 atoms): 18 s (180 k-points, light settings) and 22 s (40 k-points, spin-polarised) on 4 vCPUs.", "r²SCAN single point, 9 runs: from 11 s (14 atoms, 180 k-points, spin-polarised, light settings) to 29 s (28 atoms, 90 k-points, spin-polarised, light settings) on 16 vCPUs (AMD EPYC), summing to 2.5 min.", "r²SCAN relaxation (14 atoms, 160 k-points, 6 steps): 16 s on 16 vCPUs (AMD EPYC).", "r²SCAN single point with band energies (14 atoms, 240 k-points, bands at 208 k-points): 25 s on 16 vCPUs (AMD EPYC).", "Together these used 54 vCPU-minutes."]}}